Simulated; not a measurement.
{"formula": "ZrO2", "space_group": "Pca2_1", "property": "point defect", "of": {"defect": "interstitial Fe"}, "method": {"name": "DD-RSH-CAM supercell at one k-point, with the atoms relaxed from where r²SCAN left them after a search in PBEsol, and corrected for its size, with r²SCAN's changes of energy in a larger supercell of 192 atoms", "program": "VASP 6.6.1, with our DFT code for the band gap and the permittivities, and pydefect 0.10.1 for the correction", "known_error": "Only four levels of V to Ni in semiconductors were checked, which were 0.5 eV from measured ones on average and up to 1.2; those tests had no larger supercell and no relaxation in the hybrid. This method failed a later check on impurities of many sorts, though it would have passed without the cases in Ge. It missed 6 of 24 measured levels, and we allowed at most a fifth. With each missed one put at a band edge, it was off by 19% of the gap on average, and a guess of mid-gap by 28%. That leaves out 82 more, which it hadn't settled or hadn't been run for. Of the 17 in hosts other than Ge it missed 3, and was off by 14%, against that guess's 25%."}, "notes": ["Charges from +4 to −2 were calculated, in a supercell of 96 atoms whose images lie 10.6 Å apart. There, at one mean-value k-point, away from Γ, VASP relaxed 49 defect structures with PBEsol, and then, with r²SCAN, the best at each charge that the defect held. A relaxation stops, often at its first step in the second functional, once it is predicted to gain under 4 meV more in the first or 8 meV in the second, and that gain is counted. One that runs out of steps may have up to 50 meV left. The size correction (after Kumagai and Oba) uses a static permittivity of 22 to 28 by axis.", "No charge more positive than +4 was calculated, though it may reach one, so a level may be missing. Only its likeliest places were calculated, so a lower one may have been missed. Only the nearest neighbours are listed, so longer bonds may be left out.", "The remaining notes are on the crystal's structure and ground state.", "The gap in r²SCAN is typically 20 to 30% too narrow, by our tests."], "caution": "Some of these results are doubtful; see the notes after them.", "structure": {"cell": {"a": 5.287, "b": 5.073, "c": 5.098}, "sites": [["Zr", "4a", 0.0306, 0.2336, 0], ["O", "4a", 0.1342, 0.4323, 0.3582], ["O", "4a", 0.2294, 0.9637, 0.7512]], "relaxed_in": "r²SCAN", "starting_structure": "a calculated one from the Materials Project"}, "values": {"host_band_gap_eV": 6.44, "stable_charges": null, "transition_levels": [{"charges": "+4/+3", "above_valence_band_eV": null, "below_conduction_band_eV": null}, {"charges": "+3/+2", "above_valence_band_eV": null, "below_conduction_band_eV": null}, {"charges": "+2/+1", "above_valence_band_eV": null, "below_conduction_band_eV": null}, {"charges": "+1/0", "above_valence_band_eV": null, "below_conduction_band_eV": null}, {"charges": "0/-1", "above_valence_band_eV": null, "below_conduction_band_eV": null}]}, "ground_state": {"method": "r²SCAN", "program": "our DFT code", "energy_above_hull_meV_per_atom": 17, "magnetic_order": "none"}, "notes_on_the_results": {"notes": ["VASP then relaxed the perfect cell and seven of the defect's structures in DD-RSH-CAM, on the same lattice. The perfect cell's atoms moved by up to 0.06 Å, which gained 0.17 eV, and the defect's structures were given the same moves beforehand. The valence-band top is the perfect cell's highest level, moved by r²SCAN's step from its k-point to the true top. The gap of 6.44 eV is DD-RSH-CAM's by our DFT code on r²SCAN's structure, plus the 0.04 eV by which relaxing widened it at the cell's k-point. DD-RSH-CAM's share of exact exchange falls from 100% at short range to 20% at long range, which is the inverse of the crystal's electronic permittivity, and is half way between at 0.3 Å. Where a band edge is made of d levels whose shell isn't full, DD-RSH-CAM's gap can be far too wide: by 1 to 3 eV in the monoxides from MnO to NiO (Liu et al., 2020, J. Phys.: Condens. Matter 32, 015502). In our tests it is 0.7 eV too wide in TiO₂, whose shell is empty, and in LiCoO₂, whose cobalt has no moment, it is 6.5 eV where HSE06 gives 4.2.", "With r²SCAN, VASP also relaxed the states that are stable or nearly so in a larger supercell, of 192 atoms whose images lie 14.4 Å apart, and corrected them likewise. That changed their energies by +0.42 eV at +4, +0.23 eV at +3, +0.14 eV at +2, −0.01 eV at +1, −0.01 eV at 0, −0.02 eV at −1 and 0.00 eV at −2. DD-RSH-CAM wasn't run in that cell, and its energies at those charges are given the same changes. A still larger cell might move a level by up to as much again, either way.", "As the Fermi level rises through the gap, the defect's charge seems to go from +4 to +3, then +2, then +1, then 0, then −1. (+4/+3) isn't settled, and came out 1.34 eV above the valence-band top and 5.10 eV below the conduction-band bottom. (+3/+2) isn't settled, and came out 2.77 eV above the valence-band top and 3.67 eV below the conduction-band bottom. (+2/+1) isn't settled, and came out 3.10 eV above the valence-band top and 3.34 eV below the conduction-band bottom. (+1/0) isn't settled, and came out 5.33 eV above the valence-band top and 1.11 eV below the conduction-band bottom. (0/−1) isn't settled, and came out 5.58 eV above the valence-band top and 0.86 eV below the conduction-band bottom.", "Counting from the valence-band top, the study from r²SCAN's energies, in HSE06's gap of 5.5 eV, has (+4/+3) at 1.15 eV; (+3/+2) at 2.14 eV; (+2/+1) at 2.87 eV; (+1/0) at 4.05 eV; (0/−1) at 4.19 eV. That puts (+4/+3) 4.35 eV, (+3/+2) 3.35 eV, (+2/+1) 2.62 eV, (+1/0) 1.44 eV and (0/−1) 1.31 eV below HSE06's conduction-band bottom.", "At a charge of +2, it has 6 O at 1.92 to 2.02 Å. At a charge of +1, with three unpaired electrons and 84% of the atoms' spin on one Fe, it has 6 O at 1.96 to 2.27 Å. At a charge of +3, with one unpaired electron and 92% of the atoms' spin on one Fe, it has 6 O at 1.86 to 1.96 Å, and one O atom has moved 0.7 Å towards it. At a charge of 0, with two unpaired electrons and 73% of the atoms' spin on one Fe, it has 5 O at 1.94 to 2.14 Å. At a charge of +4, with two unpaired electrons and 85% of the atoms' spin on one Fe, it has 6 O at 1.81 to 1.91 Å, and one O atom has moved 0.8 Å towards it.", "The defect's own relaxation in DD-RSH-CAM gained 0.23 eV at +4, 0.16 eV at +3, 0.14 eV at +2, 0.14 eV at +1, 0.06 eV at 0, 0.17 eV at −1 and 0.27 eV at −2.", "The following capture's numbers are only for information, and aren't settled, since its level isn't. At a charge of +3 the defect can capture an electron from the conduction-band bottom, which frees 3.67 eV. The atoms then move, by 2.0 amu^½ Å in mass-weighted distance, and give 0.99 eV to phonons, so the emission peaks at 2.69 eV. Of that relaxation, 0.29 eV is the correction for the cell's size, mostly for the ions' polarisation beyond it. The motion and its forces are only those within the cell. By the forces that set off that motion, the phonons' mean energy is 76 meV, and so the Huang–Rhys factor is 13. That makes the band 0.64 eV wide at half its height in the cold, and 0.68 eV at 300 K. The two states' parabolas cross 1.8 eV up, which is the classical barrier to capture without light. Any error in DD-RSH-CAM's gap passes into these energies.", "Where Fe has a partly filled d or f shell, its levels are less sure, since its starting structures and spins come from semilocal functionals, and a hybrid too can misplace such a shell. At a charge of −1 the host's own atoms have taken moments in the hybrid, which the runs without spin lack. That can make it far too stable, so these levels and energies can't be trusted.", "In r²SCAN another spin lay about as low at a charge of +2 and 0. The hybrid may not have been run with that spin, so such a charge may be more stable than it seems here.", "This defect has settled charges or levels only in r²SCAN, so no other functional confirms them.", "Across a series of dopants between the atoms in this crystal, r²SCAN and HSE06 agree on the trend of the levels that both give as values. Among 10 dopants, 40 pairs of those levels have the same charges and lie at least 5% of the gap apart in some functional, and both put 40 of these pairs in the same order. That leaves out any level that one of them doesn't settle, on which they may agree less. On whether a dopant can turn positive, negative, both or neither anywhere in the gap, they agree for 10 of the 10 whose stable charges both give. DD-RSH-CAM has too few of those levels to be compared.", "The remaining notes are on the crystal's structure and ground state.", "The crystal lies 17 meV per atom above another structure of this formula, a measured one (COD 2300296) in space group P2_1/c."]}, "run_times": {"this_property": ["Our DFT code, r²SCAN DFPT permittivity and Born charges with their ground state (12 atoms, 72 k-points, further k-points of its own for the field's response): 13 s on 16 vCPUs (Intel Xeon).", "Our DFT code, RPA@r²SCAN dielectric matrix at one q-point with its ground state (12 atoms, 4 k-points, 1,227 empty bands, 150 eV screening cutoff): 19 s on 16 vCPUs (AMD EPYC).", "Our DFT code, DD-RSH-CAM single point (12 atoms, 36 k-points): 30 s on 16 vCPUs (Intel Xeon).", "Our DFT code, DD-RSH-CAM's screened stand-in single point with band energies (12 atoms, 36 k-points, bands at 8 k-points): 47 s on 16 vCPUs (Intel Xeon).", "Our DFT code, r²SCAN single point (12 atoms, 72 k-points): 4 s on 4 vCPUs (AMD EPYC).", "Our DFT code, HSE06 single point with band energies (12 atoms, 36 k-points, bands at 8 k-points): 55 s on 16 vCPUs (Intel Xeon).", "Our DFT code, r²SCAN single point with band energies (12 atoms, 128 k-points, bands at 4 k-points): 6 s on 4 vCPUs (AMD EPYC).", "Our DFT code, r²SCAN DFPT Γ-point phonons, permittivity and Born charges with their ground state (12 atoms, 72 k-points, further k-points of its own for the field's response): 13 s on 16 vCPUs (AMD EPYC).", "pydefect, finite-size charge corrections, 66 runs: 2 to 4 s each on 4 vCPUs, summing to 2.8 min.", "Its runs, timed or not, include those on the perfect crystal, and the semilocal search for the defect's structures."]}}